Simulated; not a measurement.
{"formula": "In5SnBi2", "space_group": "Pbam", "property": "Bader charges", "method": {"name": "r²SCAN+rVV10, with Bader's analysis of the density", "program": "our DFT code", "known_error": "In our tests on over 100 crystals, our DFT code's and VASP's mean charges of an element differed by 0.01 e in the median, and by about 0.3 e at most, in perchlorates, where our DFT code's match a calculation with all the electrons."}, "notes": ["Sites are numbered by element in the order of the structure's list, and are given only where an element's atoms differ by 0.05 e or more.", "A Bader charge is not an oxidation state: in a salt it's usually smaller, and in an alloy it also counts how the atoms share the space.", "Our own script averages the atoms' charges, and gives any maximum of the density on a bond between two like atoms of a non-metal or metalloid to those atoms.", "Electrons between the atoms, as in an electride, count as an atom's unless the density has a maximum there.", "The values leave out spin–orbit coupling."], "values": {"mean_charges_e": {"In": 0.1, "Sn": -0.01, "Bi": -0.26}, "charges_of_unlike_sites_e": {"In1": 0.13, "In2": 0.12, "In3": 0.08}, "mean_basin_volumes_Å3": {"In": 26.1, "Sn": 27.8, "Bi": 31.6}}, "structure": {"cell": {"a": 7.378, "b": 13.985, "c": 4.292}, "sites": [["In", "2a", 0, 0, 0], ["In", "4g", -0.0106, 0.2435, 0], ["In", "4h", 0.2599, 0.8761, 0.5], ["Sn", "2c", 0, 0.5, 0], ["Bi", "4h", 0.2433, 0.6271, 0.5]], "relaxed_in": "r²SCAN+rVV10", "starting_structure": "a calculated one from the Alexandria database"}, "ground_state": {"method": "r²SCAN+rVV10", "program": "our DFT code", "energy_above_hull_meV_per_atom": 77, "magnetic_order": "none"}, "run_times": {"this_property": ["Our DFT code, r²SCAN+rVV10 single point with Bader charges (16 atoms, 210 k-points): 12 s on 16 vCPUs (AMD EPYC)."]}}